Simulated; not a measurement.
{"formula": "Sc4Rh7Si6", "space_group": "Im-3m", "property": "optical response and colour of a metal", "method": {"name": "r²SCAN", "program": "dft", "known_error": "In our tests on 21 metals, its reflectance near 633 nm missed the measured one by 4 percentage points in the median, but by 19 to 28 in copper, TiN and AuAl₂, and in an earlier test by 38 in VN."}, "notes": ["The spectrum is that of independent particles, without local fields or spin–orbit coupling. The free electrons' damping isn't calculated, but taken as 0.1 eV. The transitions between bands are smeared by 0.1 eV, and their lifetimes, which would smooth peaks and dips, are left out.", "A reflectance is a flat surface's at normal incidence, and the colour is that of its mirror reflection in daylight. They and ε are means over polarisations. The film is free-standing and has that mean ε, and the sunlight is AM1.5G. The sphere is far smaller than the wavelength, and a value for a range is a mean over photon energy.", "The lowest plasmon is taken as the first energy at which ε₁ rises through zero with an ε₂ under 2, or under 5 if that zero is sharp. The strongest peak of energy loss can lie far higher. Over 8 eV ε₁ often grazes zero, so the plasmon can be many eV wide, and another zero could have counted. Its energy hasn't been tested against measurement."], "values": {"unscreened_plasma_energy_of_free_electrons_eV": 2.94, "lowest_plasmon_eV": 18.68, "interband_onset_eV": null, "reflectance_percent": {"450 nm": 52, "550 nm": 50, "633 nm": 55, "650 nm": 55}, "permittivity_at_633_nm": {"ε1": 7.7, "ε2": 26}, "interband_ε2": {"0.5 eV": 35, "0.75 eV": 14, "1 eV": 11, "1.25 eV": 13, "1.5 eV": 15, "2 eV": 24, "3 eV": 18, "5 eV": 9.9}, "colour_CIELAB": {"L*": 77, "a*": 2, "b*": -1, "C*": 2}, "sunlight_absorbed_by_an_opaque_piece_percent": 50, "daylight_through_a_10_nm_film_percent": 20, "absorption_of_a_small_sphere_in_water_um2_per_um3": {"400 to 700 nm": 11, "700 to 1350 nm": 3.5}, "mean_interband_ε2_from_800_to_2500_nm": 15}, "structure": {"cell": {"a": 8.002}, "sites": [["Sc", "8c", 0.25, 0.25, 0.25], ["Rh", "2a", 0, 0, 0], ["Rh", "12d", 0.25, 0, 0.5], ["Si", "12e", 0.3215, 0, 0]], "relaxed_in": "r²SCAN", "starting_structure": "a calculated one from the Alexandria database"}, "ground_state": {"method": "r²SCAN", "program": "dft", "energy_above_hull_meV_per_atom": 0, "magnetic_order": "none"}, "notes_on_the_results": {"notes": ["The mean ε₁ first rises through zero at 0.81 eV, but with an ε₂ of 14 that is too damped to count as a plasmon. The lowest zero that is sharp, or has little loss, is the plasmon at 18.68 eV.", "Up to 8 eV, the mean ε₂ of the transitions between bands has a local peak of 29 at 1.9 eV. It is already over 1 at 0.3 eV, the lowest energy that is looked at, so no onset is given. A clear window, in which it stays under 1 just above the plasmon, is looked for only where the plasmon lies under 5 eV.", "Between 0.5 and 5 eV, a small sphere of it in water absorbs with its most prominent peak at 0.84 eV, where its cross-section for each volume is 5.9 μm² per μm³ and ε is 1.5 + 14i. By 5 eV that cross-section has risen further, to 54. The sphere's plasmon needs ε₁ near −3.5 and a small ε₂."]}, "run_times": {"this_property": ["r²SCAN single point with independent-particle optics (17 atoms, 7×7×7 k-mesh, 228 bands, k·p interpolation between the k-points): 1.7 min on 4 vCPUs (AMD EPYC)."]}}